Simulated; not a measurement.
{"formula": "KGaF4", "space_group": "Pnma", "property": "band gap", "method": {"name": "HSE06, without phonons or spin–orbit coupling, but for the values that name the coupling", "program": "dft"}, "notes": ["Coordinates of k are in the reciprocal axes of the conventional cell."], "structure": {"cell": {"a": 12.185, "b": 7.47, "c": 7.631}, "sites": [["K", "4c", 0.0133, 0.25, 0.1244], ["K", "4c", 0.0289, 0.25, 0.6259], ["Ga", "8d", 0.248, 0.5009, 0.3751], ["F", "4c", 0.2811, 0.25, 0.3348], ["F", "4c", 0.2867, 0.25, 0.9158], ["F", "8d", 0.1003, 0.0432, 0.3641], ["F", "8d", 0.1046, 0.0462, 0.8865], ["F", "8d", 0.2448, 0.0451, 0.6251]], "relaxed_in": "r²SCAN", "starting_structure": "a measured one from the Crystallography Open Database"}, "values": {"band_gap_eV": 8.01, "gap_type": "indirect, but nearly direct", "valence_top_at": "zone-boundary point k = (0.5, 0, 0)", "conduction_bottom_at": "Γ", "least_direct_gap_eV": 8.02, "least_direct_gap_at": "Γ", "band_gap_with_spin_orbit_eV": 8.01}, "ground_state": {"method": "r²SCAN", "program": "dft", "energy_above_hull_meV_per_atom": 0, "band_gap_eV": 6.53, "magnetic_order": "none"}, "notes_on_the_results": {"notes": ["At their nearest, the two edges' k-points lie 0.26 Å⁻¹ apart.", "Spin–orbit coupling doesn't change the gap in r²SCAN on this structure, and so is taken not to change HSE06's."], "on_the_method": {"known_error": "In our tests on 19 halides to which it gave over 6 eV, HSE06 was 2 eV narrower than the measured gap on average."}}, "run_times": {"this_property": ["HSE06 single point with band energies (48 atoms, 8 k-points, bands at 4 k-points): 49 s on 16 vCPUs (Intel Xeon).", "r²SCAN+SOC single point with band energies (48 atoms, 18 k-points, with a search for the band edges over many further k-points): 82 s on 16 vCPUs (Intel Xeon).", "Together these used 35 vCPU-minutes.", "Of these, the runs added for a study of the band edges with spin–orbit coupling (methods run: r²SCAN+SOC) used 22 vCPU-minutes.", "A calculation may also rest on runs that weren't added for it."]}}